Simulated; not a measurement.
{"formula": "C10H8I3N2Sb", "space_group": "P-1", "property": "effective masses", "method": {"name": "r²SCAN+rVV10 without spin–orbit coupling or phonons, as the bare bands' conductivity masses, averaged over each edge's carriers at 300 K", "program": "The DFT code and BoltzTraP2 26.3.1", "known_error": "We have no test on bands as narrow as its holes', whose masses depend strongly on the functional, and whose real carriers often hop as small polarons, while in our tests the electrons' masses of 12 semiconductors were 8% off HSE06's."}, "notes": ["A carrier's mass is the harmonic mean over directions.", "The distance to the next band is the least at one k-point, among the states within 0.1 eV of the edge.", "Spin–orbit coupling on its heavy atoms can change the masses markedly.", "Coordinates of k are in the reciprocal axes of the conventional cell.", "The remaining notes are on the crystal's structure and ground state.", "The gap in r²SCAN+rVV10 is typically 20 to 30% too narrow, by our tests.", "With spin–orbit coupling a gap in r²SCAN+rVV10 is usually too narrow, so it needn't be nearer the real one than the gap without."], "values": {"electron_mass_mₑ": 2.3, "electron_masses_by_direction_mₑ": {"at 9° from [1−10]": 1.9, "at 29° from [110]": 2.2, "at 14° from the normal to the ab plane": 3.1}, "electron_density_of_states_mass_mₑ": 2.1, "effective_density_of_conduction_states_at_300_K_per_cm3": 7.7e+19, "conduction_bottom_at": "zone-boundary point k = (0.5, −0.5, 0)", "distance_to_the_next_conduction_band_eV": 0.11, "hole_mass_mₑ": 3.6, "hole_masses_by_direction_mₑ": {"at 5° from [101]": 1.7, "at 8° from [1−1−1]": 4.9, "at 5° from [110]": 31}, "hole_density_of_states_mass_mₑ": 4.5, "effective_density_of_valence_states_at_300_K_per_cm3": 2.4e+20, "valence_top_at": "zone-boundary point k = (0.5, 0, 0)", "distance_to_the_next_valence_band_eV": 0.24}, "structure": {"cell": {"a": 7.597, "b": 10.021, "c": 10.783, "alpha": 117.72, "beta": 90.38, "gamma": 95.56}, "sites": [["N", "2i", 0.1361, 0.1234, 0.2861], ["N", "2i", 0.2725, 0.3111, 0.7473], ["H", "2i", 0.068, 0.7641, 0.7326], ["H", "2i", 0.095, 0.3359, 0.6155], ["H", "2i", 0.1297, 0.4493, 0.271], ["H", "2i", 0.2939, 0.5303, 0.588], ["H", "2i", 0.319, 0.5083, 0.1394], ["H", "2i", 0.3564, 0.0261, 0.3051], ["H", "2i", 0.4292, 0.7715, 0.6898], ["H", "2i", 0.4668, 0.3003, 0.8763], ["Sb", "2i", 0.0546, 0.0979, 0.7367], ["C", "2i", 0.0746, 0.2406, 0.279], ["C", "2i", 0.186, 0.3589, 0.2804], ["C", "2i", 0.226, 0.3749, 0.6686], ["C", "2i", 0.3113, 0.1227, 0.2995], ["C", "2i", 0.3376, 0.4835, 0.654], ["C", "2i", 0.3692, 0.3571, 0.2898], ["C", "2i", 0.4309, 0.2378, 0.3034], ["C", "2i", 0.4329, 0.3543, 0.8139], ["C", "2i", 0.4469, 0.5388, 0.1964], ["C", "2i", 0.4934, 0.4722, 0.2784], ["I", "2i", 0.1417, 0.7085, 0.0293], ["I", "2i", 0.242, 0.8614, 0.4801], ["I", "2i", 0.288, 0.0599, 0.9177]], "relaxed_in": "r²SCAN+rVV10", "starting_structure": "a measured one from the Crystallography Open Database"}, "ground_state": {"method": "r²SCAN+rVV10", "program": "dft", "energy_above_hull_meV_per_atom": 220, "magnetic_order": "none"}, "run_times": {"this_property": ["r²SCAN+rVV10 single point with band energies, 5 runs (48 atoms, 18 k-points): from 21 s (bands at 42 k-points) to 67 s (bands at 320 k-points) on 16 vCPUs (AMD EPYC), summing to 4.2 min.", "BoltzTraP2, band interpolation and Boltzmann transport (48 atoms, 5 bands, 544 irreducible k-points): 4 s on 4 vCPUs (AMD EPYC).", "Together these used 68 vCPU-minutes."]}}